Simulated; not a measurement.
{"stack_from_the_bottom_up": "Ru(0001) | about 10 Å of melt-quenched TaN | Cu(111)", "subject": "The electrical resistance and the adhesion of a thin melt-quenched film between two conductors, as at the floor of a via in a chip's wiring.", "series": ["Ru(0001) | about 10 Å of melt-quenched TaN | another conductor (what changes is that conductor, and with it the match of the lattices)", "Cu(111) | about 10 Å of melt-quenched TaN | another conductor (what changes is that conductor, and with it the match of the lattices)", "Liners between Ru(0001) and Cu(111) (what changes is the liner, which is one sheet, a film of about 1 nm, or a few such films)"], "method": {"structure": "Plane-wave PAW r²SCAN in our DFT code, at 0 K, with a smooth cutoff centred on 510 eV and no spin–orbit coupling. The slab has 189 atoms and 74 Å², with vacuum beyond it and a dipole correction. Its crystals share one plane lattice, at which each bulk was relaxed along the normal. Each lead's outer planes keep that bulk's spacing, and the upper ones move as one block. The rest was relaxed with 12 k-points in the plane and 0.2 eV of Gaussian smearing, without spin.", "search": "The film's atoms were placed at random and heated to 5250 K between frozen leads, at a chosen density, on the learned potential PET-MAD-XS. It was cooled at once or within up to 7 ps (with every mass set to 40 u), and then briefly warmed to 700 K with the leads and its thickness free. Of 45 such quenches, PET-MAD picked the lowest that kept both leads whole and were nowhere much ordered, or else the least ordered. r²SCAN relaxed 3, which can order one further, and its lowest is given. So they're small samples of a very fast quench, chosen against order, and neither the film's lowest form nor a deposited film.", "resistance": "Landauer transmission at zero bias between two semi-infinite perfect crystals, from plane-wave PAW DFT in our DFT code, in r²SCAN, PBEsol and LAK (the meta-GGA of Lebeda, Aschebrock and Kümmel), all on one structure. The junction's potential comes from a slab of 314 atoms, with about 15 Å or more of each crystal, k-points that span 38 Å or more, a Gaussian smearing of 0.1 eV and no search for lower electronic states. Each crystal's potential comes from a bulk run of its own. The plane waves fade out smoothly around 510 eV in r²SCAN, 480 eV in PBEsol and 570 eV in LAK. The conductance per area, G, is averaged over the electrons' energies at 300 K, with the atoms at rest, and is summed over 74 inequivalent k-points in r²SCAN, on a fixed mesh of 12×12. With G₁ and G₂ the perfect crystals' ballistic conductances, the specific resistance is 1/G − (1/G₁ + 1/G₂)/2, a formula that takes the arriving electrons' directions to be randomised. 1 fΩ m² is 10⁻¹⁵ Ω m².", "adhesion": "The stack is parted at the weakest rigid cut that was found, which may run through the film, along one of its faces or just inside a lead. The rigid work of separation leaves each half's atoms as they were. The potentials ranked 96 partings, and r²SCAN their best 2. The relaxed work is the same cut's, and is lowered by any energy that the quenched film frees by rearranging, so that cut or another may relax to much less. The whole film is also parted rigidly from each lead, which strips off any of its light atoms that have bonded to that lead, and can leave one with no neighbour. Each half keeps the stack's plane lattice, and for the relaxed work was shaken and relaxed by r²SCAN, with no search for reconstructions. The energies are single points with 24 k-points and 0.15 eV of smearing, extrapolated to none, each with a search for lower electronic states, which tries other magnetic orders in r²SCAN only. PBEsol and RPBE use r²SCAN's structures, scaled evenly to their own mean volume of the two leads."}, "checks_and_errors": {"resistance": "This method missed its lab check. On sharp joins of 27 pairs of elemental metals, the main method differed from the resistances measured in cold, mostly sputtered multilayers by a factor of 1.8 on average, with 16 too high, and several off by over threefold. A magnet counted by a quarter of the sum of its two spins' resistances. Without the 4 pairs that mix most in those samples the mean factor was 1.6. Where two pairs' measurements differ by over 75%, it ordered them rightly 83% of the time. Through a layer of h-BN it was many orders of magnitude under the one measurement, whose transferred sheet may not have been in clean contact. We found no usable measurement for a conducting liner, a residue or a compound's join. As a second code, SIESTA with TBtrans repeated 88 of our smaller junctions in PBEsol, on the same structures and by the same formula. Of those, 53 had a liner or residue, and 81 were drawn at random. It gave no result on 2 more. It hadn't finished 2 more. Our DFT code's whole resistance differed from SIESTA's by a median 1.9%, and by at most 17%.", "adhesion": "Works of adhesion missed our lab check, on 12 similar pairs, nearly all with Cu. Clean cells at 0 K differed from the measurements, most of which were made hot, by 99% of their size on average (10 too high).", "our_tests_of_these_stacks": "In 12 stacks without a quenched film, longer leads with refined k-points moved the resistance by under 4%, but by 9% through graphene, and in eight denser k-points moved the work by under 1%. The other samples show how much the arrangement matters. No wider repeat or slower quench was tried.", "limits": "Each sample is one small periodic patch, whose atoms are at rest. Semilocal functionals can make an oxide or a nitride conduct too well."}, "layers_in_r²SCAN": {"lower Ru": {"crystal": "hcp", "surface_cells": 12, "principal_strains_in_the_plane_percent": [-1.3, -1.3], "strain_along_the_normal_percent": 0.7}, "TaN": {"atoms": {"Ta": 32, "N": 32}, "atoms_per_nm2": 86.5, "range_of_their_heights_A": 8.8}, "upper Cu": {"crystal": "fcc", "surface_cells": 13, "principal_strains_in_the_plane_percent": [1.4, 1.4], "strain_along_the_normal_percent": -1.0, "least_angle_between_its_closest_rows_and_those_of_the_crystal_below_deg": 16}}, "resistance": {"by_method": {"r²SCAN": {"specific_resistance_fOhm_m2": 4.76, "conductance_per_fOhm_m2": 0.1817, "perfect_crystal's_ballistic_conductance_per_fOhm_m2": {"lower Ru": 1.73, "upper Cu": 1.11}, "percent_of_channels_reflected": {"lower Ru": 89.5, "upper Cu": 83.6}, "percent_that_must_reflect_for_want_of_a_channel_at_the_same_wavevector_of_this_cell": {"lower Ru": 36.0, "upper Cu": 0.0}, "change_in_the_resistance_on_every_other_k_point_percent": 0.3}, "PBEsol": {"specific_resistance_fOhm_m2": 4.4, "conductance_per_fOhm_m2": 0.1945, "perfect_crystal's_ballistic_conductance_per_fOhm_m2": {"lower Ru": 1.72, "upper Cu": 1.11}, "percent_of_channels_reflected": {"lower Ru": 88.7, "upper Cu": 82.5}, "percent_that_must_reflect_for_want_of_a_channel_at_the_same_wavevector_of_this_cell": {"lower Ru": 35.0, "upper Cu": 0.0}, "change_in_the_resistance_on_every_other_k_point_percent": 0.5}, "LAK": {"specific_resistance_fOhm_m2": 4.98, "conductance_per_fOhm_m2": 0.1748, "perfect_crystal's_ballistic_conductance_per_fOhm_m2": {"lower Ru": 1.74, "upper Cu": 1.11}, "percent_of_channels_reflected": {"lower Ru": 89.9, "upper Cu": 84.3}, "percent_that_must_reflect_for_want_of_a_channel_at_the_same_wavevector_of_this_cell": {"lower Ru": 36.0, "upper Cu": 0.0}, "change_in_the_resistance_on_every_other_k_point_percent": 0.1}}, "range_across_methods_as_percent_of_their_mean": 12.4, "what_it_adds_to_a_via_of_10_by_10_nm_in_r²SCAN_ohm": 47.6}, "adhesion": {"the weakest cut": {"rigid_work_of_separation_J_m2": {"r²SCAN": 2.73, "PBEsol": 2.92, "RPBE": 2.07}, "relaxed_work_of_separation_J_m2": {"r²SCAN": 2.25, "PBEsol": 2.44, "RPBE": 1.61}, "where": "The cut parts the whole film cleanly from the upper lead.", "work_functions_of_the_relaxed_faces_in_r²SCAN_eV": {"lower half": 3.98, "upper half": 4.78}}, "lower Ru | TaN": {"rigid_work_of_parting_the_whole_film_from_that_lead_J_m2": {"r²SCAN": 5.66, "PBEsol": 5.85, "RPBE": 4.97}}, "TaN | upper Cu": {"rigid_work_of_parting_the_whole_film_from_that_lead_J_m2": {"r²SCAN": 2.73, "PBEsol": 2.92, "RPBE": 2.07}}}, "other_samples": [{"r²SCAN_energy_over_the_given_form_J_m2": 0.327, "r²SCAN_specific_resistance_fOhm_m2": 5.03, "r²SCAN_rigid_work_of_separation_J_m2": 2.4, "r²SCAN_relaxed_work_of_separation_J_m2": 1.67, "notes": ["The film is disordered, apart from any layering.", "The cut parts the whole film cleanly from the upper lead.", "As the halves relaxed, 1 of the film's 64 atoms moved by over 0.5 Å, and the furthest went 0.7 Å."]}, {"r²SCAN_energy_over_the_given_form_J_m2": 0.361, "r²SCAN_specific_resistance_fOhm_m2": 4.58, "r²SCAN_rigid_work_of_separation_J_m2": 2.65, "r²SCAN_relaxed_work_of_separation_J_m2": 2.01, "notes": ["The film is disordered, apart from any layering.", "The cut parts the whole film cleanly from the upper lead.", "As the halves relaxed, 1 of the film's 64 atoms moved by over 0.5 Å, and the furthest went 1.2 Å."]}], "with_copper_for_comparison": {"Cu(111) | about 10 Å of melt-quenched TaN | Cu(111)": {"specific_resistance_fOhm_m2": {"r²SCAN": 3.24, "PBEsol": 3.06, "LAK": 3.36}, "rigid_work_of_separation_J_m2": {"r²SCAN": 2.69, "PBEsol": 2.88, "RPBE": 2.06}, "notes": ["The cut parts the whole film cleanly from the upper lead."]}}, "bonds_and_charges_in_r²SCAN": {"TaN": {"its_atoms": {"Ta": {"atoms": 32, "mean_bader_charge_e": 1.82}, "N": {"atoms": 32, "mean_bader_charge_e": -1.68}}, "their_neighbours": {"N-N": {"shortest_A": 2.49}, "N-Cu": {"shortest_A": 2.02, "within_2.44_A": {"for_each_atom": 0.1, "mean_A": 2.06}}, "N-Ru": {"shortest_A": 2.12, "within_2.59_A": {"for_each_atom": 0.1, "mean_A": 2.19}}, "N-Ta": {"shortest_A": 1.89, "within_2.59_A": {"for_each_atom": 4.8, "mean_A": 2.18}}, "Ta-N": {"shortest_A": 1.89, "within_2.59_A": {"for_each_atom": 4.8, "mean_A": 2.18}}, "Ta-Cu": {"shortest_A": 2.47, "within_3.32_A": {"for_each_atom": 0.7, "mean_A": 2.9}}, "Ta-Ru": {"shortest_A": 2.52, "within_3.48_A": {"for_each_atom": 0.8, "mean_A": 2.83}}, "Ta-Ta": {"shortest_A": 2.65, "within_3.48_A": {"for_each_atom": 7.6, "mean_A": 3.12}}}, "the_leads'_atoms_that_it_touches_beyond_that_range": {"Ru": {"atoms": 12, "mean_bader_charge_e": -0.27}, "Cu": {"atoms": 13, "mean_bader_charge_e": -0.1}}}, "the leads' deeper relaxed planes": {"lower Ru": {"Ru": {"atoms": 24, "mean_bader_charge_e": 0.01}}, "upper Cu": {"Cu": {"atoms": 26, "mean_bader_charge_e": 0.0}}}, "net_bader_charge_e_per_nm2": {"lower Ru": -4.3, "TaN": 5.9, "upper Cu": -1.7}}, "notes": ["The film is disordered, apart from any layering: in its most ordered slice of 16 heavy atoms, the strongest Bragg peak off the normal has 0.80 of a lattice's amplitude, against 0.70 for random places.", "Of its 32 N atoms, the lower lead bonds to 1 and the upper to 2.", "As the halves relaxed, 1 of the film's 64 atoms moved by over 0.5 Å, and the furthest went 1.0 Å.", "r²SCAN found moments of up to 0.3 μB in the lower half and 1.1 μB in the rigid lower half, counting the slab's far faces.", "PBEsol found moments of up to 0.3 μB in the rigid lower half, counting the slab's far faces.", "RPBE found moments of up to 0.8 μB in the rigid lower half, counting the slab's far faces."], "structure": {"about": "The relaxed slab. Its first 24 atoms and its next 26 are perfect crystal, which the lower and the upper lead continue.", "cell_A": [[9.2423, 0.0, 0.0], [-4.6212, 8.0041, 0.0], [0.0, 0.0, 43.0]], "atoms_A": [["Ru", 0.0, 0.0, 8.647], ["Ru", 0.0, 2.668, 8.647], ["Ru", 0.0, 5.336, 8.647], ["Ru", 4.621, 0.0, 8.647], ["Ru", 4.621, 2.668, 8.647], ["Ru", 4.621, 5.336, 8.647], ["Ru", -2.311, 6.67, 8.647], ["Ru", 2.311, 1.334, 8.647], ["Ru", 2.311, 4.002, 8.647], ["Ru", 2.311, 6.67, 8.647], ["Ru", 6.932, 1.334, 8.647], ["Ru", -2.311, 4.002, 8.647], ["Ru", -3.851, 6.67, 6.5], ["Ru", 0.77, 1.334, 6.5], ["Ru", 0.77, 4.002, 6.5], ["Ru", 0.77, 6.67, 6.5], ["Ru", 5.391, 1.334, 6.5], ["Ru", 5.391, 4.002, 6.5], ["Ru", -1.54, 5.336, 6.5], ["Ru", 3.081, 0.0, 6.5], ["Ru", 3.081, 2.668, 6.5], ["Ru", 3.081, 5.336, 6.5], ["Ru", 7.702, 0.0, 6.5], ["Ru", -1.54, 2.668, 6.5], ["Cu", 6.527, 4.195, 33.885], ["Cu", -0.227, 3.58, 33.885], ["Cu", 2.261, 2.964, 33.885], ["Cu", 4.75, 2.348, 33.885], ["Cu", 7.238, 1.732, 33.885], ["Cu", 0.484, 1.117, 33.885], ["Cu", 2.972, 0.501, 33.885], ["Cu", 0.839, 7.889, 33.885], ["Cu", 3.328, 7.274, 33.885], ["Cu", -3.426, 6.658, 33.885], ["Cu", -0.938, 6.042, 33.885], ["Cu", 1.55, 5.427, 33.885], ["Cu", 4.039, 4.811, 33.885], ["Cu", 5.105, 3.785, 35.929], ["Cu", -1.649, 3.169, 35.929], ["Cu", 0.839, 2.553, 35.929], ["Cu", 3.328, 1.938, 35.929], ["Cu", 5.816, 1.322, 35.929], ["Cu", 8.304, 0.706, 35.929], ["Cu", 1.55, 0.091, 35.929], ["Cu", -0.583, 7.479, 35.929], ["Cu", 1.906, 6.863, 35.929], ["Cu", 4.394, 6.248, 35.929], ["Cu", -2.36, 5.632, 35.929], ["Cu", 0.128, 5.016, 35.929], ["Cu", 2.617, 4.401, 35.929], ["Ru", 5.338, 6.674, 15.268], ["Ru", 0.77, 1.314, 14.946], ["Ru", 0.749, 3.931, 15.126], ["Ru", 0.817, 6.709, 15.055], ["Ru", 5.358, 1.353, 15.112], ["Ru", 5.35, 4.019, 14.972], ["Ru", -1.579, 5.345, 15.169], ["Ru", 3.054, 0.024, 15.04], ["Ru", 3.066, 2.631, 15.042], ["Ru", 3.065, 5.375, 15.222], ["Ru", 7.748, 0.029, 15.13], ["Ru", 7.675, 2.67, 15.102], ["Ru", 4.626, 7.977, 12.888], ["Ru", -0.008, 2.677, 12.921], ["Ru", -0.009, 5.332, 12.977], ["Ru", 4.616, -0.008, 12.955], ["Ru", 4.614, 2.673, 12.914], ["Ru", 4.603, 5.359, 12.91], ["Ru", -2.324, 6.654, 12.922], ["Ru", 2.321, 1.324, 12.881], ["Ru", 2.295, 4.013, 12.941], ["Ru", 2.311, 6.674, 12.918], ["Ru", 6.936, 1.327, 12.946], ["Ru", -2.315, 4.005, 12.955], ["Ru", -3.847, 6.665, 10.788], ["Ru", 0.763, 1.335, 10.787], ["Ru", 0.761, 4.007, 10.788], ["Ru", 0.766, 6.666, 10.787], ["Ru", 5.391, 1.332, 10.798], ["Ru", 5.388, 4.005, 10.785], ["Ru", -1.538, 5.335, 10.801], ["Ru", -1.537, 7.992, 10.79], ["Ru", 3.076, 2.677, 10.789], ["Ru", 3.074, 5.336, 10.799], ["Ru", 7.696, 0.004, 10.793], ["Ru", -1.546, 2.668, 10.799], ["Cu", 1.63, 5.451, 27.773], ["Cu", 4.058, 4.801, 28.105], ["Cu", 6.47, 4.153, 27.539], ["Cu", -0.307, 3.545, 27.759], ["Cu", 2.239, 3.046, 27.863], ["Cu", 4.754, 2.376, 27.848], ["Cu", 7.259, 1.671, 27.731], ["Cu", 0.481, 1.162, 27.771], ["Cu", 2.966, 0.59, 27.599], ["Cu", 0.84, 7.969, 27.806], ["Cu", 3.447, 7.215, 27.692], ["Cu", -3.327, 6.712, 27.568], ["Cu", -0.791, 6.101, 27.537], ["Cu", 0.119, 5.036, 29.764], ["Cu", 2.581, 4.42, 29.933], ["Cu", 5.157, 3.761, 29.902], ["Cu", -1.677, 3.174, 29.769], ["Cu", 0.82, 2.569, 29.834], ["Cu", 3.326, 1.929, 29.8], ["Cu", 5.832, 1.32, 29.827], ["Cu", 8.318, 0.715, 29.812], ["Cu", 1.583, 0.107, 29.723], ["Cu", -0.607, 7.478, 29.754], ["Cu", 1.942, 6.882, 29.804], ["Cu", 4.452, 6.321, 29.88], ["Cu", -2.348, 5.613, 29.616], ["Cu", -1.305, 4.626, 31.806], ["Cu", 1.168, 4.001, 31.877], ["Cu", 3.687, 3.367, 31.87], ["Cu", 6.186, 2.749, 31.88], ["Cu", -0.59, 2.164, 31.842], ["Cu", 1.912, 1.531, 31.841], ["Cu", 4.398, 0.901, 31.84], ["Cu", 6.893, 0.303, 31.855], ["Cu", -4.465, 7.72, 31.857], ["Cu", -2.012, 7.061, 31.799], ["Cu", 0.482, 6.462, 31.822], ["Cu", 2.988, 5.86, 31.878], ["Cu", 5.488, 5.234, 31.853], ["Ta", 3.166, 4.726, 23.021], ["N", 5.704, 0.724, 21.349], ["Ta", 2.335, 1.982, 24.136], ["Ta", 0.066, 5.452, 22.833], ["N", 7.419, 1.985, 18.303], ["N", 0.709, 3.836, 18.376], ["N", 2.842, 3.867, 24.898], ["Ta", -1.511, 2.898, 25.051], ["Ta", 4.247, 5.162, 25.671], ["Ta", 7.495, 1.21, 20.276], ["N", 1.958, 6.043, 21.805], ["N", 3.329, 1.155, 25.695], ["Ta", 6.067, 2.767, 22.15], ["N", 5.137, 4.933, 21.942], ["Ta", -1.416, 7.241, 25.106], ["Ta", 6.322, 3.608, 17.273], ["N", 2.481, 7.409, 19.307], ["N", -0.317, 5.191, 20.728], ["N", 0.37, 7.417, 23.923], ["Ta", 2.552, 3.954, 17.385], ["N", -1.878, 6.439, 22.689], ["N", -3.947, 6.933, 19.329], ["Ta", 3.827, 6.452, 17.694], ["Ta", 5.194, 1.818, 24.958], ["N", 0.005, 7.487, 18.18], ["N", -2.007, 5.34, 18.4], ["N", 4.471, 2.954, 18.073], ["N", 2.817, 2.407, 20.337], ["N", 1.759, 0.973, 22.339], ["N", 0.43, 2.238, 24.817], ["Ta", 4.349, 3.467, 20.019], ["N", 8.553, 0.084, 21.7], ["N", 0.037, 2.31, 20.488], ["Ta", -0.126, 2.029, 22.58], ["N", 5.759, 3.703, 25.609], ["N", 3.151, 4.921, 19.217], ["Ta", -2.797, 4.887, 23.855], ["Ta", -3.865, 7.228, 22.947], ["Ta", -1.133, 3.728, 19.385], ["Ta", 6.568, 0.296, 17.424], ["Ta", 1.539, 4.057, 20.563], ["Ta", 1.69, 6.972, 25.592], ["Ta", 0.57, 7.003, 20.212], ["Ta", -2.697, 7.006, 17.474], ["N", 1.83, 1.057, 18.111], ["N", 3.368, 6.576, 24.145], ["N", -1.365, 7.682, 20.392], ["Ta", -0.09, 5.489, 17.287], ["Ta", 8.996, 0.251, 25.315], ["N", 7.011, 0.88, 25.106], ["Ta", 1.555, 0.763, 20.242], ["N", 1.398, 3.656, 22.59], ["Ta", 3.805, 0.311, 22.329], ["Ta", 0.944, 4.248, 25.603], ["Ta", 6.872, 0.076, 23.056], ["N", -0.822, 5.052, 24.879], ["N", 4.184, 2.263, 23.153], ["N", -1.39, 3.629, 22.916], ["N", -3.441, 6.551, 25.064], ["Ta", 3.855, 1.178, 17.305], ["Ta", 3.766, 6.272, 20.579], ["Ta", 0.157, 1.991, 17.299], ["Ta", -2.494, 5.918, 20.603], ["N", 1.924, 6.0, 16.897]]}, "run_times": ["r²SCAN relaxation of a bulk crystal, in our DFT code, 2 runs (1 to 2 atoms): 4 to 8 s each on 8 vCPUs (AMD EPYC).", "r²SCAN relaxation of the bulk crystals on their common plane lattice, in our DFT code (2 atoms): 18 s on 16 vCPUs (AMD EPYC).", "melting and quenching of the film with the learned potentials PET-MAD-XS and PET-MAD (189 atoms): 1,703 s on 16 vCPUs (AMD EPYC).", "r²SCAN relaxation of the stack, in our DFT code, 3 runs (189 atoms): 117 to 131 s each on one H200.", "r²SCAN single point, in our DFT code, 23 runs (39 to 189 atoms): 25 to 399 s each on one H200.", "search for the weakest rigid cut with the learned potentials PET-MAD-XS and PET-MAD, 3 runs (189 atoms): 112 to 150 s each on 16 vCPUs (AMD EPYC, Intel Xeon).", "r²SCAN relaxation of one of the parted halves, in our DFT code, 6 runs (65 to 124 atoms): 11 to 45 s each on one H200.", "PBEsol relaxation of a bulk crystal, in our DFT code, 2 runs (1 to 2 atoms): 6 to 10 s each on 8 vCPUs (AMD EPYC).", "PBEsol single point, in our DFT code, 7 runs (60 to 189 atoms): 18 to 97 s each on one H200.", "RPBE relaxation of a bulk crystal, in our DFT code, 2 runs (1 to 2 atoms): 6 to 10 s each on 8 vCPUs (AMD EPYC).", "RPBE single point, in our DFT code, 6 runs (65 to 189 atoms): 19 to 115 s each on one H200.", "RPBE single point, in our DFT code (60 atoms): 24 s on one H100.", "r²SCAN transmission in our DFT code, 3 runs (314 atoms): 199 to 207 s each on one H200.", "PBEsol transmission in our DFT code (314 atoms): 198 s on one H200.", "LAK transmission in our DFT code (314 atoms): 219 s on one H200."]}